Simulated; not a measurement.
{"material": "Cmcm ZrSi₂(001) on P-3m1 SiTe₂(01-11)", "family": "joints between two conductors", "design": {"substrate": "SiTe2", "film": "ZrSi2", "fit": 1}, "method": "One abrupt interface between two stoichiometric slabs in vacuum, at 0 K, with the film strained to the substrate. Indices are on the axes of each space group's standard setting. Each crystal was relaxed beforehand in r²SCAN+rVV10 in VASP. The learned potential PET-MAD ranked its faces and endings, and with D3 chose the arrangement, and but for magnetic metals and some other magnets set the film's thinning and inner displacements and each slab's far face, which DFT holds as they are. r²SCAN+rVV10 in our DFT code (PAW, 480 eV, dipole correction) relaxed up to 6 Å on each side of the interface, and the same atoms of each slab alone, for up to three pairs of endings. The values are those of the pair with the highest work of separation less the cost of its two cuts, which is the potential's less what the bare slabs gain in DFT.", "check_against_measurements": {"summary": "The works were compared with published values for 30 pairs. The 6 pairs of solid elements, whose values rest on estimated surface energies, were 0.27 J/m² off (root mean square), but the 24 of a metal on a carbide, nitride or boride, mostly measured as liquid drops and then raised by 28% (the median by which the solid metals' calculated surface energies exceed their liquids' measured surface tensions), were 1.3 J/m² too high on average, and their differences hardly beat predicting none (1.15 against 1.26 J/m²). The work functions of 41 faces, nearly all of elements, were 0.31 eV off, and 0.11 eV too low on average. Works between other compounds, and the distance, are unchecked. About a fifth of the library was added after this comparison: most of its magnets, ordered alloys and semimetals, every crystal of over 24 atoms, and those with Pr, Nd or a noble gas.", "properties": {"work of separation": {"bar": "missed, with an error in a change of 1.18 J/m², against a bar of 0.45 and 1.44 for predicting no change", "least_change_taken_as_resolved": "1.45 J/m²"}, "contact potential": {"bar": "missed, with an error in a change of 0.41 eV, against a bar of 0.30 and 0.82 for predicting no change", "least_change_taken_as_resolved": "0.45 eV"}}}, "warnings": ["Nothing tests how far the two crystals would react in time, or whether this interface could be grown. Other faces, endings or oxygen contents can give very different values."], "substrate": {"formula": "SiTe2", "space_group": "P-3m1", "lattice_lengths_A": [3.786, 3.786, 6.783], "face": "(01-11)", "cells_in_the_ending": 1, "outer_planes_before_relaxing": "SiTe, Te at 0.6 Å, SiTe at 3.1 Å", "on_the_relaxed_bare_face": "each element's outermost atom lies at a depth of 0.0 Å for Te and 1.1 Å for Si", "bare_work_function_eV": 4.75}, "film": {"formula": "ZrSi2", "space_group": "Cmcm", "lattice_lengths_A": [3.682, 14.811, 3.664], "face": "(001)", "cells_in_the_ending": 1, "outer_planes_before_relaxing": "ZrSi₂, ZrSi₂ at 1.8 Å", "on_the_relaxed_bare_face": "each element's outermost atom lies at a depth of 0.0 Å for Si and 0.2 Å for Zr", "note": "The lattice lengths are the unstrained crystal's, and the bare levels the strained film's.", "bare_work_function_eV": 4.44}, "fit": "2 cells of ZrSi₂(001) on 2 of SiTe₂(01-11), with [100] along [2-1-10], in 57.0 Å² and 66 atoms; the film is strained by +2.8% and +1.7% in the plane and −1.2% along its normal", "values": {"work_of_separation_J_per_m2": 1.65, "shortest_distance_across_A": 2.49, "contact_potential_eV": -0.31}, "standard_errors": {}, "definitions": {"work_of_separation_J_per_m2": "The energy to part the interface into two relaxed slabs, with the film still strained.", "shortest_distance_across_A": "The shortest distance between an atom of the substrate and one of the film.", "contact_potential_eV": "The film's work function less the substrate's, on the bare faces that join."}, "search": ["the learned potential PET-MAD, with D3's dispersion, relaxed 32 placings, and has a work of separation of 1.82 J/m² for this one", "SiTe₂ ends, before relaxing and in one cell of its face, in SiTe, Te at 0.6 Å, SiTe at 3.1 Å", "ZrSi₂ ends, before relaxing and in one cell of its face, in ZrSi₂, ZrSi₂ at 1.8 Å"], "other_endings": [], "bonding": "shortest distance across 2.49 Å (Si–Te, the film's atom first); contacts within 1.17 times their covalent radii and 0.7 Å of both atoms' shortest: Si–Te 7.0 per nm² at 2.49–2.81 Å, Zr–Si 3.5 per nm² at 2.74 Å, Zr–Te 7.0 per nm² at 3.01 Å", "structure": {"cell_A": [[-7.572, 0.0, 0.0], [1.893, -7.534, 0.0], [0.0, 0.0, 36.0]], "symbols": "Te Si Te Te Si Te Te Si Te Te Si Te Te Si Te Te Si Te Te Si Te Te Si Te Zr Si Si Zr Si Si Zr Si Si Zr Si Si Zr Si Si Zr Si Si Zr Si Si Zr Si Si Zr Si Si Zr Si Si Zr Si Si Zr Si Si Zr Si Si Zr Si Si", "substrate_atoms": 24, "positions_from_the_learned_potential_A": [[-6.34, -1.39, 6.57], [-0.66, -2.66, 7.66], [-5.12, -5.07, 7.51], [-0.06, -2.6, 10.13], [-5.56, -4.71, 10.25], [0.07, -6.58, 10.49], [-5.68, -4.19, 12.94], [0.05, -6.11, 13.05], [0.04, -0.51, 13.59], [0.04, -5.53, 16.03], [-1.85, -7.33, 16.09], [-5.64, -2.26, 16.33], [-2.55, -1.39, 6.57], [-4.44, -2.66, 7.66], [-1.34, -5.07, 7.51], [-3.85, -2.6, 10.13], [-1.77, -4.71, 10.25], [-3.72, -6.58, 10.49], [-1.89, -4.19, 12.94], [-3.74, -6.11, 13.05], [-3.75, -0.51, 13.59], [-3.75, -5.53, 16.03], [-5.64, -7.33, 16.09], [-1.85, -2.26, 16.33], [0.04, -1.22, 29.16], [-5.64, -3.26, 29.43], [-3.74, -6.67, 29.09], [-3.75, -4.35, 27.54], [-5.64, -2.04, 27.43], [-5.64, -6.54, 27.48], [0.04, -1.18, 25.62], [-5.64, -3.61, 25.66], [-3.75, -6.54, 25.61], [-3.75, -4.38, 23.84], [-5.64, -2.0, 23.84], [-5.64, -6.54, 23.84], [0.04, -1.19, 22.04], [-5.64, -3.57, 22.04], [-3.75, -6.57, 22.07], [-3.75, -4.37, 20.25], [-5.64, -2.0, 20.23], [-5.64, -6.53, 20.21], [0.04, -1.24, 18.43], [-5.64, -3.58, 18.44], [-3.75, -6.64, 18.58], [-3.75, -1.22, 29.16], [-1.85, -3.26, 29.43], [0.04, -6.67, 29.09], [0.04, -4.35, 27.54], [-1.86, -2.04, 27.43], [-1.86, -6.54, 27.48], [-3.75, -1.18, 25.62], [-1.86, -3.61, 25.66], [0.04, -6.54, 25.61], [0.04, -4.38, 23.84], [-1.86, -2.0, 23.84], [-1.86, -6.54, 23.84], [-3.75, -1.19, 22.04], [-1.86, -3.57, 22.04], [0.04, -6.57, 22.07], [0.04, -4.37, 20.25], [-1.86, -2.0, 20.23], [-1.86, -6.53, 20.21], [-3.75, -1.24, 18.43], [-1.85, -3.58, 18.44], [0.04, -6.64, 18.58]], "relaxed_positions_A": [[-6.34, -1.39, 6.57], [-0.66, -2.66, 7.66], [-5.12, -5.07, 7.51], [-0.06, -2.6, 10.13], [-5.56, -4.71, 10.25], [0.07, -6.58, 10.49], [-5.63, -4.22, 12.92], [0.08, -6.15, 13.09], [0.07, -0.58, 13.65], [0.05, -5.58, 16.01], [-1.84, -7.37, 16.15], [-5.63, -2.35, 16.44], [-2.55, -1.39, 6.57], [-4.44, -2.66, 7.66], [-1.34, -5.07, 7.51], [-3.85, -2.6, 10.13], [-1.77, -4.71, 10.25], [-3.72, -6.58, 10.49], [-1.85, -4.21, 12.92], [-3.71, -6.15, 13.09], [-3.72, -0.58, 13.65], [-3.73, -5.58, 16.01], [-5.63, -7.37, 16.15], [-1.85, -2.35, 16.44], [0.04, -1.21, 29.28], [-5.63, -3.26, 29.55], [-3.74, -6.67, 29.22], [-3.74, -4.35, 27.67], [-5.64, -2.03, 27.55], [-5.64, -6.53, 27.61], [0.04, -1.18, 25.75], [-5.64, -3.61, 25.78], [-3.74, -6.54, 25.74], [-3.74, -4.38, 23.96], [-5.64, -2.0, 23.96], [-5.64, -6.54, 23.97], [0.04, -1.21, 22.14], [-5.64, -3.54, 22.15], [-3.75, -6.57, 22.14], [-3.74, -4.39, 20.37], [-5.64, -2.02, 20.31], [-5.63, -6.54, 20.28], [0.04, -1.24, 18.5], [-5.64, -3.65, 18.56], [-3.75, -6.61, 18.62], [-3.74, -1.21, 29.28], [-1.85, -3.26, 29.55], [0.05, -6.67, 29.22], [0.04, -4.35, 27.67], [-1.85, -2.03, 27.55], [-1.85, -6.53, 27.61], [-3.74, -1.18, 25.75], [-1.85, -3.61, 25.78], [0.04, -6.54, 25.74], [0.04, -4.38, 23.96], [-1.85, -2.0, 23.96], [-1.85, -6.54, 23.97], [-3.75, -1.21, 22.14], [-1.85, -3.54, 22.15], [0.04, -6.57, 22.14], [0.04, -4.39, 20.37], [-1.85, -2.02, 20.31], [-1.85, -6.54, 20.28], [-3.74, -1.24, 18.5], [-1.85, -3.65, 18.56], [0.04, -6.61, 18.62]], "largest_force_eV_per_A": 0.056}, "run_times": ["structure search with the learned potential PET-MAD and D3 (66 atoms): 121 s on 16 vCPUs (AMD EPYC).", "r²SCAN+rVV10 relaxation of a slab in our DFT code, 3 runs (24 to 66 atoms): 44 to 71 s each on 16 vCPUs (Intel Xeon).", "r²SCAN+rVV10 single point of a slab in our DFT code, 3 runs (24 to 66 atoms): 33 to 86 s each on 16 vCPUs (Intel Xeon)."]}